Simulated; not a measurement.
{"formula": "CaPdF4", "space_group": "I4/mcm", "property": "large polarons", "method": {"name": "r²SCAN, by Fröhlich's model and Feynman's solution of it, from the band masses, the Born charges and the vibrations at Γ", "program": "dft", "known_error": "In our tests on six simple semiconductors and halides, the electrons' coupling lay within 20% of the value that follows from measurements in five (listed by Devreese, arXiv:cond-mat/0004497) and was half of it in CuCl (whose measured phonon we took from memory), and holes, edges of d or f bands and compounds of Pb, Bi or Po weren't tested."}, "notes": ["Masses are in electron masses, at the polar phonons' energy from each band edge, and α is the Fröhlich coupling. The model leaves out short-range forces, which can trap a carrier whatever its α.", "Here k is in the reciprocal vectors of the cell that is given.", "The remaining notes are on the crystal's structure and ground state.", "In our tests on compounds of Rh, Ir, Pd, Pt or Au with oxygen or a halogen, the gap in r²SCAN was typically 30 to 50% narrower than HSE06's, which may itself be too wide."], "caution": "Some of these results are doubtful; see the notes after them.", "structure": {"cell": {"a": 5.529, "c": 10.53}, "sites": [["Ca", "4a", 0, 0, 0.25], ["Pd", "4d", 0, 0.5, 0], ["F", "16l", 0.1766, 0.6766, 0.136]], "relaxed_in": "r²SCAN", "starting_structure": "a calculated one from the Materials Project"}, "values": {"electron_frohlich_coupling": 4.92, "electron_polaron_binding_meV": 267, "electron_polaron_mass_m_e": null, "hole_frohlich_coupling": null, "hole_polaron_binding_meV": null, "hole_polaron_mass_m_e": null, "mean_longitudinal_polar_phonon_meV": 51}, "ground_state": {"method": "r²SCAN", "program": "dft", "energy_above_hull_meV_per_atom": 8, "magnetic_order": "none"}, "notes_on_the_results": {"notes": ["ε∞ is 2.76 and ε₀ is 6.18, and 1/ε∞ − 1/ε₀, as a mean over directions, is 0.201. The longitudinal polar modes that screen most lie between 31 and 69 meV.", "Electrons, at the zone-boundary point k = (0.5, 0.5, 0): the conductivity mass is 1.9, and α uses ⟨√m⟩² = 2.1. Summed over the polar modes, α is 4.92, and with a mean phonon of 50 meV the length √(ħ/2mω) is 5.9 Å. The polaron is bound by 267 meV, and its mass is 11. With the band's anisotropy, the coupling is taken to add to the polaron's mass as α = 5.70 would in a round band. By direction and band, the masses run from about 1.0 to 5.5 or more, so one mass stands for them only roughly. The polaron's mass counts as no value, since at so strong a coupling it rises steeply with any error in α, and the carrier may trap itself.", "Holes, at the zone-boundary point k = (0.5, 0.5, 0): the conductivity mass is 6.0, and α uses ⟨√m⟩² = 6.4. Summed over the polar modes, α is 8.50, and with a mean phonon of 50 meV the length √(ħ/2mω) is 3.4 Å. The polaron is bound by 533 meV, and its mass is 390. The polaron's binding and mass are unsure, since so strongly coupled a carrier may well trap itself and hop, which a large polaron's model doesn't describe. None of these numbers for the holes counts as a value, since in r²SCAN another valley at the zone-boundary point k = (0, 0, 1), or a flat stretch of the band, lies within 0.05 eV of their edge, and the model leaves that out.", "With so narrow a calculated gap, ε∞ and a light band's mass can be far off, and the polarons' values with them.", "The remaining notes are on the crystal's structure and ground state.", "Learned potentials relaxed some other structures of this formula and put them higher, and DFT didn't calculate them, so one may still be lower."]}, "run_times": {"this_property": ["r²SCAN DFPT Γ-point phonons, permittivity and Born charges with their ground state (12 atoms, 147 k-points, 147-point k-mesh for the density and further k-points of its own for the field's response): 25 s on 16 vCPUs (AMD EPYC).", "r²SCAN single point with band energies, 4 runs (12 atoms, 75 k-points): from 4 s to 6 s (both of those: bands at 3 k-points) on 4 vCPUs (AMD EPYC), summing to 20 s.", "Together these used 8.0 vCPU-minutes."]}}